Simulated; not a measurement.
{"formula": "Mg2NiSn2", "space_group": "I4_1/amd", "property": "relaxed structure and formation energy", "method": {"name": "r²SCAN", "program": "dft", "known_error": "On alloys and other crystals with few anions or none in our tests, it missed measured formation enthalpies by 0.05 eV per atom and volumes by 1.5% on average. Its competing phases and elements may have used any of our builds. Put on one zero, their energies agreed within 0.13 meV per atom in nine of ten, but about one magnetic run in fifty ended in another state."}, "notes": ["A learned potential took the relaxation's first steps, and DFT finished it. No distortion of lower symmetry was looked for, except any that an order of spins or orbitals brings, so the crystal may be unstable against one.", "The values with spin–orbit coupling rest on a further run, with no atom moved. All the others leave it out.", "The hull is built from a list of measured and predicted phases of these elements, in the same method. Most of those were relaxed by a learned potential and then loosely by DFT, which in a few left the potential's cell as it was.", "In our tests the cohesive energies of 22 transition metals missed by 0.4 eV per atom on average, and a compound carries its elements' errors in proportion.", "The states at the Fermi level are averaged over about 0.1 eV.", "The formation energy is relative to hcp Mg, ferromagnetic fcc Ni and grey Sn.", "Our list of phases has no other structure of this formula, so none was compared.", "r²SCAN puts grey tin, the reference for Sn, about 0.1 eV per atom too far below white tin, the metal (against the real difference in Mehl et al., arXiv:2010.07168). So a metal's formation energy can be about 0.1 eV too high for each Sn atom, as our fit to measured intermetallics also finds, with a wide scatter. That changes its energy above the hull only where elemental Sn is a competing phase."], "structure": {"origin_choice": 2, "cell": {"a": 4.309, "c": 22.579}, "sites": [["Mg", "8e", 0, 0.25, 0.1995], ["Ni", "4a", 0, 0.75, 0.125], ["Sn", "8e", 0, 0.25, 0.0662]], "relaxed_in": "r²SCAN", "before_relaxation": {"source": "a calculated one from the Alexandria database", "space_group": "I4_1/amd", "origin_choice": 2, "cell": {"a": 4.347, "c": 22.753}, "sites": [["Mg", "8e", 0, 0.25, 0.1992], ["Ni", "4a", 0, 0.75, 0.125], ["Sn", "8e", 0, 0.25, 0.0653]]}}, "values": {"formation_energy_eV_per_atom": -0.161, "energy_above_hull_meV_per_atom": 81, "cohesive_energy_eV_per_atom": 3.08, "band_gap_eV": 0.0, "states_at_fermi_level_per_eV_per_atom": 0.4, "unenhanced_sommerfeld_coefficient_mJ_per_K2_per_mol_of_atoms": 0.95, "density_g_per_cm3": 5.46, "volume_Å3_per_atom": 20.96, "magnetic_order": "none", "formation_energy_with_spin_orbit_eV_per_atom": -0.161, "band_gap_with_spin_orbit_eV": 0.0, "states_at_fermi_level_with_spin_orbit_per_eV_per_atom": 0.4, "dimensions_of_bonding": 3, "is_polar": false, "nearest_neighbours_Å": {"Ni–Sn": 2.53, "Mg–Ni": 2.73}, "neighbours": {"Mg": "2 Ni at 2.73 Å (104° apart), 7 Sn (1 at 3.01, 4 at 3.07 and 2 at 3.40 Å) and 2 Mg at 3.14 Å", "Ni": "4 Sn at 2.53 Å and 4 Mg at 2.73 Å", "Sn": "2 Ni at 2.53 Å (117° apart) and 7 Mg (1 at 3.01, 4 at 3.07 and 2 at 3.40 Å)"}, "shortest_distances_of_other_pairs_Å": {"Sn–Sn": 3.68}, "lowest_mixture_of_other_formulas": [{"formula": "MgNiSn", "space_group": "Pnma", "share_of_atoms": 0.6, "formation_energy_eV_per_atom": -0.274, "structure_is_from": "Alexandria"}, {"formula": "Mg2Sn", "space_group": "Fm-3m", "share_of_atoms": 0.3, "formation_energy_eV_per_atom": -0.26, "structure_is_from": "the Materials Project"}, {"formula": "Sn", "share_of_atoms": 0.1}], "energy_above_that_mixture_meV_per_atom": 81}, "notes_on_the_results": {"notes": ["The relaxed crystal is itself among the listed phases, one from Alexandria.", "No lower state came from starting with parallel or opposed spins."]}, "run_times": {"relaxation_and_ground_state": ["The learned potential PET-OMat, first guess at the structure, which DFT may not use (10 atoms): 11 s on 4 vCPUs (AMD EPYC).", "r²SCAN single point, 8 runs (10 atoms): from 6 s (144 k-points, light settings) to 37 s (144 k-points, spin-polarised, light settings) on 4 vCPUs, summing to 2.4 min.", "r²SCAN single point, 4 runs (20 atoms, spin-polarised, light settings): from 12 s to 15 s (both of those: 72 k-points) on 16 vCPUs (Intel Xeon), summing to 55 s.", "r²SCAN relaxation (10 atoms, 243 k-points, 6 steps): 15 s on 16 vCPUs (Intel Xeon).", "r²SCAN single point with band energies (10 atoms, 243 k-points, bands at 127 k-points): 10 s on 16 vCPUs (Intel Xeon).", "r²SCAN single point with density of states (10 atoms, 147 k-points, 1,176-point k-mesh for the density of states): 14 s on 16 vCPUs (Intel Xeon).", "r²SCAN+SOC single point with density of states (10 atoms, 147 k-points, 1,176-point k-mesh for the density of states): 19 s on 16 vCPUs (Intel Xeon).", "Together these used 40 vCPU-minutes."]}}